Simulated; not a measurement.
{"formula": "SrZnCl4", "space_group": "I4_1/a", "property": "phonon spectrum", "method": {"name": "harmonic phonons by finite displacements in r²SCAN+rVV10", "program": "The DFT code for the forces and phonopy 4.13 for the interpolation, with our own scripts for the force constants and sums", "known_error": "In our tests of r²SCAN on insulators without moments, the highest optical frequency at Γ, without any longitudinal shift, was typically 1.3% from the measured one (91 crystals) and the entropy at 298 K 1.2% (62), with nine in ten within about 6 and 4%, but one soft polar mode was 30% too low."}, "notes": ["The force constants are from frozen waves at 4 distinct wavevectors, on a superlattice that is at least 12 Å across.", "The LO–TO splitting is from Born charges and ε∞ found by perturbation theory with r²SCAN.", "The optical frequencies at Γ are without the shift of the longitudinal modes.", "The sums over the modes are given whether or not the crystal survives to each temperature, and leave out anharmonicity and thermal expansion.", "An instability between the calculated wavevectors could be missed, as could a weak one to a uniform strain.", "The Debye temperature is that of a Debye spectrum with the same mean frequency, and can lie far from the usual one, which rests on the sound waves.", "The dispersion's lines are in the reciprocal axes of the conventional cell, and run from Γ up to the wave that doubles the primitive cell. A point with * is interpolated, which is least sure for the lowest branches, and can make a real mode imaginary. At ζ = 0 the longitudinal modes have their shift for that direction.", "Wavevectors q are in the reciprocal axes of the conventional cell.", "The remaining notes are on the crystal's structure and ground state.", "The gap of a halide in r²SCAN+rVV10 is typically 25 to 35% too narrow, by our tests."], "caution": "The crystal's structure or ground state is in some doubt; see the notes after the results.", "structure": {"origin_choice": 2, "cell": {"a": 6.468, "c": 14.276}, "sites": [["Sr", "4a", 0, 0.25, 0.125], ["Zn", "4b", 0, 0.25, 0.625], ["Cl", "16f", 0.1572, 0.0078, 0.2927]], "relaxed_in": "r²SCAN+rVV10", "starting_structure": "a calculated one from the Materials Project"}, "values": {"has_imaginary_modes": false, "highest_frequency_cm-1": 315, "optical_frequencies_at_gamma_cm-1": [64, 64, 66, 66, 67, 91, 96, 103, 103, 109, 110, 118, 129, 129, 130, 130, 139, 147, 164, 164, 182, 185, 185, 192, 198, 256, 274, 276, 276, 285, 290, 293, 293], "highest_longitudinal_frequency_at_gamma_cm-1": 315, "frequencies_at_zone_boundary_cm-1": {"q = (0, 0, 1)": [41, 41, 49, 49, 75, 75, 78, 78, 83, 83, 93, 93, 100, 100, 107, 107, 131, 131, 151, 151, 160, 160, 165, 165, 189, 189, 214, 214, 276, 276, 279, 279, 288, 288, 293, 293], "q = (1/2, 0, 1/2)": [50, 51, 55, 62, 74, 77, 78, 82, 91, 96, 96, 98, 99, 107, 116, 120, 123, 124, 136, 139, 155, 160, 171, 182, 187, 188, 193, 196, 254, 263, 280, 288, 289, 292, 293, 312], "q = (1/2, 1/2, 0)": [54, 54, 60, 60, 67, 67, 75, 75, 87, 87, 97, 97, 100, 100, 113, 113, 137, 137, 149, 149, 166, 166, 177, 177, 182, 182, 185, 185, 259, 259, 278, 278, 295, 295, 298, 298]}, "dispersion_cm-1": {"(ζ, 0, 0)": {"ζ = 0": [0, 0, 0, 64, 66, 66, 67, 80, 91, 96, 103, 103, 109, 110, 118, 129, 129, 130, 131, 139, 147, 164, 182, 185, 185, 190, 192, 198, 256, 274, 276, 285, 290, 293, 293, 315], "ζ = 1/2*": [48, 49, 60, 62, 68, 75, 83, 86, 87, 91, 93, 104, 106, 107, 111, 113, 124, 127, 137, 138, 155, 162, 169, 184, 185, 190, 192, 196, 254, 264, 280, 288, 289, 291, 293, 312], "ζ = 1": [41, 41, 49, 49, 75, 75, 78, 78, 83, 83, 93, 93, 100, 100, 107, 107, 131, 131, 151, 151, 160, 160, 165, 165, 189, 189, 214, 214, 276, 276, 279, 279, 288, 288, 293, 293]}, "(ζ, ζ, 0)": {"ζ = 0": [0, 0, 0, 64, 66, 66, 67, 80, 91, 96, 103, 103, 109, 110, 118, 129, 129, 130, 131, 139, 147, 164, 182, 185, 185, 190, 192, 198, 256, 274, 276, 285, 290, 293, 293, 315], "ζ = 1/4*": [38, 38, 61, 65, 69, 72, 75, 84, 89, 92, 100, 101, 103, 103, 105, 115, 125, 134, 143, 149, 150, 169, 176, 177, 183, 188, 188, 194, 261, 262, 279, 281, 289, 292, 295, 313], "ζ = 1/2": [54, 54, 60, 60, 67, 67, 75, 75, 87, 87, 97, 97, 100, 100, 113, 113, 137, 137, 149, 149, 166, 166, 177, 177, 182, 182, 185, 185, 259, 259, 278, 278, 295, 295, 298, 298]}, "(0, 0, ζ)": {"ζ = 0": [0, 0, 0, 64, 64, 66, 66, 67, 91, 97, 103, 103, 110, 118, 125, 129, 129, 130, 130, 139, 147, 164, 164, 182, 185, 185, 198, 225, 274, 276, 276, 285, 286, 290, 293, 293], "ζ = 1/2*": [25, 25, 48, 55, 55, 71, 74, 74, 88, 92, 92, 99, 105, 114, 115, 115, 126, 140, 145, 145, 146, 164, 164, 174, 187, 187, 204, 222, 275, 276, 276, 284, 286, 290, 293, 293], "ζ = 1": [41, 41, 49, 49, 75, 75, 78, 78, 83, 83, 93, 93, 100, 100, 107, 107, 131, 131, 151, 151, 160, 160, 165, 165, 189, 189, 214, 214, 276, 276, 279, 279, 288, 288, 293, 293]}}, "density_of_states": {"bin_width_cm-1": 20, "percent_of_modes": [0, 1, 7, 11, 13, 11, 8, 6, 8, 11, 1, 0, 2, 5, 12, 3]}, "mean_frequency_cm-1": 154, "mean_frequency_by_element_cm-1": {"Sr": 110, "Zn": 151, "Cl": 167}, "debye_temperature_of_the_mean_frequency_K": 296, "widest_gap_cm-1": 26, "branch_groups": [{"branches": 28, "range_cm-1": [0, 225], "kinetic_energy_percent": {"Cl": 63, "Sr": 21, "Zn": 15}}, {"branches": 8, "range_cm-1": [251, 315], "kinetic_energy_percent": {"Cl": 78, "Zn": 21}}], "zero_point_energy_meV_per_atom": 28.7, "vibrational_free_energy_meV_per_atom": {"50 K": 28, "100 K": 23, "200 K": 1, "298 K": -32, "600 K": -176, "1000 K": -427}, "vibrational_entropy_J_per_K_mol_atoms": {"50 K": 4.9, "100 K": 13.9, "200 K": 27.5, "298 K": 36.7, "600 K": 53.6, "1000 K": 66.2}, "isochoric_heat_capacity_J_per_K_mol_atoms": {"50 K": 9.0, "100 K": 16.7, "200 K": 22.1, "298 K": 23.6, "600 K": 24.6, "1000 K": 24.8}, "isochoric_specific_heat_at_298_K_J_per_g_K": 0.48, "mean_on_site_force_constant_N_per_m": {"Sr": 74, "Zn": 118, "Cl": 72}, "rms_displacement_along_one_axis_at_298_K_Å": {"Sr": 0.119, "Zn": 0.12, "Cl": 0.139}, "rms_displacement_along_one_axis_at_0_K_Å": {"Sr": 0.047, "Zn": 0.05, "Cl": 0.062}, "rms_displacement_by_axis_at_298_K_Å": {"Sr": {"c": 0.115, "perpendicular to c": 0.121}, "Zn": {"c": 0.132, "perpendicular to c": 0.113}, "Cl": {"c": 0.137, "perpendicular to c": 0.139}}}, "ground_state": {"method": "r²SCAN+rVV10", "program": "dft", "energy_above_hull_meV_per_atom": 0, "magnetic_order": "none"}, "notes_on_the_results": {"notes": ["The zone's boundary is listed only where a wave doubles the cell. The softest mode there has 54% of its kinetic energy on Cl, 29% on Sr and 17% on Zn, and moves the atoms mostly perpendicular to c.", "The remaining notes are on the crystal's structure and ground state.", "Only estimates put some other structures of this formula higher, so one may still be lower. They rest partly on a stored DFT result in the DFT code's r²SCAN, shifted by a fit to the scale of the DFT code's r²SCAN+rVV10, and partly on a structure that a learned potential relaxed, and DFT didn't."]}, "run_times": {"this_property": ["r²SCAN+rVV10 single point (12 atoms, 4×4×4 k-mesh): 13 s on 4 vCPUs (AMD EPYC).", "r²SCAN+rVV10 single point, 42 runs: from 7 s (12 atoms, 4×4×4 k-mesh) to 18 s (24 atoms, 32 k-points) on 16 vCPUs (AMD EPYC), summing to 9.4 min.", "r²SCAN DFPT permittivity and Born charges with their ground state (12 atoms, 32 k-points, further k-points of its own for the field's response): 10 s on 16 vCPUs (AMD EPYC).", "phonopy, phonon spectrum and thermal properties from given force constants (12 atoms): 4 s on 4 vCPUs (AMD EPYC).", "phonopy, phonon density of states from given force constants (12 atoms): 3 s on 4 vCPUs (AMD EPYC).", "phonopy, phonon dispersion from given force constants (12 atoms): 2 s on 4 vCPUs (AMD EPYC).", "Together these used 2.6 vCPU-hours."]}}